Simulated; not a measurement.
{"formula": "Li6HgI8", "space_group": "Fm-3m", "property": "Bader charges", "method": {"name": "r²SCAN+rVV10, with Bader's analysis of the density", "program": "our DFT code", "known_error": "In our tests on over 100 crystals, our DFT code's and VASP's mean charges of an element differed by 0.01 e in the median, and by about 0.3 e at most, in perchlorates, where our DFT code's match a calculation with all the electrons."}, "notes": ["Sites are numbered by element in the order of the structure's list, and are given only where an element's atoms differ by 0.05 e or more.", "A Bader charge is not an oxidation state: in a salt it's usually smaller, and in an alloy it also counts how the atoms share the space.", "Our own script averages the atoms' charges, and gives any maximum of the density on a bond between two like atoms of a non-metal or metalloid to those atoms.", "The values leave out spin–orbit coupling.", "The remaining notes are on the crystal's structure and ground state.", "The gap of a halide in r²SCAN+rVV10 is typically 25 to 35% too narrow, by our tests.", "With spin–orbit coupling a gap in r²SCAN+rVV10 is usually too narrow, so it needn't be nearer the real one than the gap without."], "values": {"mean_charges_e": {"Li": 0.91, "Hg": 0.53, "I": -0.75}, "charges_of_unlike_sites_e": {"I1": -0.91, "I2": -0.7}, "mean_basin_volumes_Å3": {"Li": 4.2, "Hg": 22.4, "I": 47.6}}, "structure": {"cell": {"a": 11.969}, "sites": [["Li", "24d", 0, 0.25, 0.25], ["Hg", "4a", 0, 0, 0], ["I", "8c", 0.25, 0.25, 0.25], ["I", "24e", 0.252, 0, 0]], "relaxed_in": "r²SCAN+rVV10", "starting_structure": "a calculated one from the Open Quantum Materials Database"}, "ground_state": {"method": "r²SCAN+rVV10", "program": "our DFT code", "energy_above_hull_meV_per_atom": 13, "magnetic_order": "none"}, "run_times": {"this_property": ["Our DFT code, r²SCAN+rVV10 single point with Bader charges (15 atoms, 5×5×5 k-mesh): 33 s on 4 vCPUs (Intel Xeon)."]}}